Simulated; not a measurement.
{"formula": "Ti2NiPdSn2", "space_group": "Pm", "property": "Bader charges", "method": {"name": "r²SCAN, with Bader's analysis of the density", "program": "our DFT code", "known_error": "In our tests on over 100 crystals, our DFT code's and VASP's mean charges of an element differed by 0.01 e in the median, and by about 0.3 e at most, in perchlorates, where our DFT code's match a calculation with all the electrons."}, "notes": ["Sites are numbered by element in the order of the structure's list, and are given only where an element's atoms differ by 0.05 e or more.", "A Bader charge is not an oxidation state: in a salt it's usually smaller, and in an alloy it also counts how the atoms share the space.", "Our own script averages the atoms' charges, and gives any maximum of the density on a bond between two like atoms of a non-metal or metalloid to those atoms.", "The values leave out spin–orbit coupling.", "The remaining notes are on the crystal's structure and ground state.", "In an intermetallic compound, boride, carbide or silicide of a transition metal, the gap in r²SCAN can be too wide as well as too narrow."], "values": {"mean_charges_e": {"Ti": 1.43, "Ni": -1.13, "Pd": -1.47, "Sn": -0.13}, "charges_of_unlike_sites_e": {"Ti1": 1.43, "Ti2": 1.45, "Ti3": 1.41, "Ti4": 1.43, "Ti5": 1.41, "Ti6": 1.43, "Ti7": 1.47, "Ti8": 1.41, "Sn1": -0.27, "Sn2": -0.13, "Sn3": -0.07, "Sn4": -0.05, "Sn5": -0.14, "Sn6": -0.05, "Sn7": -0.2, "Sn8": -0.13}, "mean_basin_volumes_Å3": {"Ti": 11.5, "Ni": 17.5, "Pd": 22.7, "Sn": 23.6}}, "structure": {"cell": {"a": 7.41, "b": 4.264, "c": 14.17, "beta": 99.78}, "sites": [["Ti", "1a", 0, 0, 0], ["Ti", "1a", 0.2419, 0, 0.7488], ["Ti", "1a", 0.4896, 0, 0.489], ["Ti", "1a", 0.752, 0, 0.249], ["Ti", "1b", 0.2381, 0.5, 0.2474], ["Ti", "1b", 0.4841, 0.5, 0.9954], ["Ti", "1b", 0.7409, 0.5, 0.7454], ["Ti", "1b", 0.9909, 0.5, 0.4886], ["Ni", "1a", 0.0569, 0, 0.1856], ["Ni", "1a", 0.3018, 0, 0.9348], ["Ni", "1a", 0.8061, 0, 0.4287], ["Ni", "1b", 0.3024, 0.5, 0.4283], ["Pd", "1a", 0.5531, 0, 0.6818], ["Pd", "1b", 0.0536, 0.5, 0.6827], ["Pd", "1b", 0.5564, 0.5, 0.1845], ["Pd", "1b", 0.8056, 0.5, 0.9351], ["Sn", "1a", 0.1193, 0, 0.37], ["Sn", "1a", 0.3597, 0, 0.1199], ["Sn", "1a", 0.6077, 0, 0.8733], ["Sn", "1a", 0.8641, 0, 0.6113], ["Sn", "1b", 0.1247, 0.5, 0.874], ["Sn", "1b", 0.3623, 0.5, 0.6112], ["Sn", "1b", 0.6187, 0.5, 0.3744], ["Sn", "1b", 0.8779, 0.5, 0.1253]], "relaxed_in": "r²SCAN", "starting_structure": "a calculated one from the Open Quantum Materials Database"}, "ground_state": {"method": "r²SCAN", "program": "our DFT code", "energy_above_hull_meV_per_atom": 12, "magnetic_order": "none"}, "run_times": {"this_property": ["Our DFT code, r²SCAN single point with Bader charges (24 atoms, 100 k-points): 69 s on 16 vCPUs (AMD EPYC)."]}}